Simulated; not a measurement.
{"material": "amorphous SiO₂/largely crystalline HfO₂ with an oxide layer of 50% Ga and 50% Sc", "family": "dipole layers between amorphous silica and largely crystalline hafnia", "design": {"dopant": "Ga", "codopant": "Sc", "share": 50}, "added_cations_1e14_per_cm2": {"Ga": 3.63, "Sc": 3.63}, "method": "Learned potentials made this structure. NEP89 quenched the two films, and PET-MAD relaxed them, and then, with every mass set to 25 u, melted the middle of the stack at 5000 K, held it at 3200 K for 4.5 ps, cooled it to 1400 K in 9 ps and then to 100 K, and relaxed it. r²SCAN at 500 eV (PAW, Γ point, dipole correction) then relaxed it for up to 12 steps, towards 0.12 eV/Å. Atoms tagged 0 stayed where the potentials put them, and those tagged 2 moved as one body. The undoped stacks' and crystalline oxides' values were calculated beforehand in the DFT code, with the same PAW files. A threshold shift is the vacuum step of a blank, which is the same stack with a layer of HfO₂, less this stack's.", "check_against_measurements": "This method missed its check: for six elements, differences between mean shifts were 0.32 V off, where 0.25 was allowed and predicting no change gives 0.44. That supports a large change's direction, and not its size. The other quantities are unchecked. No measured shift was compared for Ga. Measured with Sc alone, in other stacks: −0.05 V for a whole film of its oxide, with fixed charge taken out (Adachi et al., ECS Transactions 11(4), 157, 2007).", "limits": "There is no silicon channel, gate metal or fixed charge, and the layer was put at the interface by hand. The potentials have no explicit long-range electrostatics. PET-MAD's energies favour large dipoles more than r²SCAN's do, so it probably exaggerates differences between layers. The slab's free faces can set its gap. The melt's height is fixed by an assumed volume for each oxide, which the added thickness mostly repeats.", "note": "This is one small glass. Its step scatters from glass to glass by 0.6 to 1.2 V, depending on the layer, so only the mean of many is a prediction. A state's shares are as the DFT code divides it among the atoms, and another division would give other shares.", "zero_of_the_shifts": "The blank only adds HfO₂ to HfO₂, which should shift nothing, yet its vacuum step lies 0.26 ± 0.05 V from that of the stack with no layer, for an unknown cause. So the zero of these shifts is unsure by about that much, and those from the blank were mostly more negative than the measured ones. This layer's mean shift is negative from the blank and positive from the stack with no layer, so the calculation doesn't show which way it moves a threshold.", "threshold_shift_of_all_cells_V": {"mean": -0.052, "standard_error": 0.061, "cells": 126, "mean_from_the_stack_with_no_layer": 0.207}, "r2SCAN": {"vacuum_step_hafnia_less_silica_eV": -2.196, "slab_gap_eV": 4.155, "highest_filled_state_shares": {"O": 0.95, "Si": 0.03, "Hf": 0.0, "Sc": 0.02, "Ga": 0.0}, "lowest_empty_state_shares": {"O": 0.4, "Si": 0.0, "Hf": 0.57, "Sc": 0.01, "Ga": 0.02}, "threshold_shift_V": 1.051, "largest_force_left_eV_per_angstrom": 0.529, "dopants": {"Ga": {"effective_coordination_number": 4.42, "oxygen_bond_angstrom": 1.887, "share_of_its_oxygens_on_Si": 0.35, "share_of_its_oxygens_on_Hf": 0.94}, "Sc": {"effective_coordination_number": 4.36, "oxygen_bond_angstrom": 2.049, "share_of_its_oxygens_on_Si": 0.75, "share_of_its_oxygens_on_Hf": 0.38}}, "Si_O_Si_bridges": 40, "oxygens_on_one_Si": 17, "O_O_bonds": 0}, "structure_from_the_learned_potentials": {"cell_angstrom": [10.5, 10.5, 29.0], "elements": "O O O O O O O O O Si O O Si Si O Si Si Si O O O O O O O Si O O O O O Si O O O O O O O O O O Si Si Si O Si O O O Si O O O Si Si O O Si Si Si O Si O Si Si O O Si O Si Si O Hf O O Hf Hf Hf O O Hf Hf O O O O Hf O O O O Hf Hf Hf Hf Hf O O O O Hf Hf O O O Hf O Hf O O O Hf Hf O O Hf O O Hf O Hf O O O Hf Hf O O O O O O Hf O O O O O O O O O O O O O Sc O Ga O Sc Sc Ga Sc Ga O Ga O O O O O O", "tags": "01101110110101000101001000100111001000011100110111111101000100000100111121112212122111121122111111222112222212221121222222121221111122122212111111111111111111111111", "positions_angstrom": [[2.528, 2.356, 7.996], [2.822, 8.149, 12.208], [7.817, 7.865, 9.856], [9.384, 2.866, 5.723], [7.907, 3.719, 13.624], [10.153, 4.053, 12.286], [6.806, 10.28, 15.766], [5.701, 1.542, 8.381], [4.094, 1.989, 10.478], [1.648, 7.345, 12.937], [9.777, 0.232, 5.993], [1.041, 6.27, 11.796], [1.121, 2.605, 8.77], [6.948, 8.96, 14.81], [4.651, 5.591, 5.453], [5.046, 5.304, 8.607], [5.757, 1.38, 6.768], [8.98, 9.055, 9.879], [10.267, 6.33, 7.808], [6.517, 0.149, 12.68], [6.161, 8.542, 8.111], [0.676, 4.146, 8.613], [2.05, 4.144, 15.367], [8.3, 8.687, 6.441], [2.06, 7.514, 8.594], [2.782, 2.344, 6.377], [2.61, 10.3, 10.484], [6.246, 7.569, 5.668], [6.214, 5.723, 7.576], [10.356, 8.543, 10.53], [8.251, 10.275, 10.653], [10.056, 5.563, 11.644], [2.756, 3.814, 5.689], [6.211, 10.37, 6.294], [6.704, 1.97, 10.737], [10.495, 1.789, 7.928], [9.468, 9.701, 8.447], [2.093, 6.323, 6.284], [4.251, 1.66, 6.155], [5.487, 8.831, 10.762], [1.39, 2.162, 10.286], [5.215, 6.569, 9.637], [6.706, 8.83, 6.614], [8.045, 3.649, 6.309], [2.671, 1.336, 10.882], [9.903, 2.545, 14.539], [3.29, 5.213, 6.272], [4.074, 2.684, 14.538], [8.799, 1.648, 12.259], [4.179, 3.8, 16.909], [3.099, 1.382, 13.991], [5.472, 3.967, 9.442], [2.557, 1.572, 12.503], [9.086, 6.492, 12.615], [1.117, 7.121, 7.323], [7.513, 0.839, 11.601], [1.428, 1.684, 5.728], [7.371, 4.934, 5.481], [9.78, 4.975, 8.575], [9.232, 2.961, 13.042], [6.162, 5.963, 5.97], [6.855, 2.518, 6.333], [9.676, 9.382, 6.876], [8.59, 4.231, 7.749], [10.389, 1.69, 6.297], [6.175, 7.935, 9.616], [3.717, 4.89, 7.802], [0.492, 8.458, 6.631], [3.698, 4.063, 15.38], [9.469, 5.358, 10.144], [5.486, 2.375, 9.751], [9.482, 7.641, 13.694], [3.419, 9.079, 23.547], [10.294, 4.117, 18.356], [7.307, 5.259, 16.074], [5.395, 6.176, 17.766], [1.67, 2.679, 23.117], [1.671, 7.928, 23.114], [8.251, 3.591, 15.523], [6.922, 6.638, 23.483], [10.466, 2.731, 19.816], [3.419, 5.264, 22.016], [5.17, 7.927, 23.115], [5.672, 8.306, 14.073], [6.872, 0.556, 19.558], [3.651, 8.247, 16.269], [6.899, 5.614, 19.868], [10.424, 0.014, 22.016], [1.5, 10.272, 17.937], [1.126, 7.41, 17.391], [10.418, 3.829, 23.54], [5.169, 9.394, 21.727], [1.549, 1.406, 19.298], [4.925, 1.474, 19.339], [5.226, 7.226, 19.452], [3.401, 9.444, 17.751], [8.776, 1.539, 19.416], [8.902, 0.232, 17.901], [10.421, 6.64, 23.483], [3.422, 1.389, 23.489], [1.671, 4.143, 21.725], [7.242, 9.494, 17.877], [1.065, 5.993, 15.982], [8.673, 9.398, 21.723], [1.673, 1.416, 21.535], [8.674, 6.669, 21.529], [8.67, 2.677, 23.11], [10.421, 9.081, 23.541], [8.823, 7.045, 19.544], [6.918, 3.828, 23.536], [5.167, 1.415, 21.529], [6.922, 1.388, 23.48], [6.722, 4.592, 18.103], [1.664, 6.764, 19.292], [5.17, 6.666, 21.531], [6.982, 7.928, 16.171], [5.169, 2.678, 23.11], [8.67, 4.146, 21.722], [8.676, 1.418, 21.527], [10.42, 5.263, 22.015], [1.673, 6.665, 21.531], [6.921, 0.011, 22.014], [8.413, 3.197, 18.243], [3.42, 3.83, 23.542], [8.338, 8.734, 14.02], [6.92, 5.263, 22.014], [3.42, 0.012, 22.02], [0.069, 8.084, 19.68], [10.448, 5.513, 19.892], [5.322, 8.993, 18.328], [1.717, 5.064, 17.965], [4.536, 0.763, 17.422], [1.673, 9.392, 21.723], [8.672, 7.93, 23.111], [7.174, 8.19, 19.55], [3.42, 6.638, 23.486], [10.421, 1.388, 23.486], [5.168, 4.144, 21.72], [8.718, 5.728, 18.045], [6.921, 9.079, 23.54], [3.525, 5.563, 19.815], [6.749, 2.591, 16.223], [5.671, 3.261, 19.044], [10.365, 0.219, 19.904], [1.933, 1.246, 15.074], [8.948, 8.273, 17.679], [3.345, 0.22, 19.84], [5.407, 1.288, 15.656], [0.37, 8.336, 13.306], [3.406, 4.255, 18.496], [0.826, 2.445, 17.527], [5.016, 7.002, 15.72], [4.862, 9.404, 12.482], [10.404, 9.418, 18.33], [1.81, 8.496, 10.276], [0.926, 2.615, 15.678], [1.924, 6.621, 14.348], [8.424, 6.745, 16.47], [9.744, 6.874, 15.176], [4.217, 0.234, 14.147], [3.136, 2.671, 19.339], [3.256, 8.014, 19.244], [10.11, 4.485, 16.278], [4.376, 5.391, 14.85]]}, "structure_after_r2SCAN": {"cell_angstrom": [10.5, 10.5, 29.0], "elements": "O O O O O O O O O Si O O Si Si O Si Si Si O O O O O O O Si O O O O O Si O O O O O O O O O O Si Si Si O Si O O O Si O O O Si Si O O Si Si Si O Si O Si Si O O Si O Si Si O Hf O O Hf Hf Hf O O Hf Hf O O O O Hf O O O O Hf Hf Hf Hf Hf O O O O Hf Hf O O O Hf O Hf O O O Hf Hf O O Hf O O Hf O Hf O O O Hf Hf O O O O O O Hf O O O O O O O O O O O O O Sc O Ga O Sc Sc Ga Sc Ga O Ga O O O O O O", "tags": "01101110110101000101001000100111001000011100110111111101000100000100111121112212122111121122111111222112222212221121222222121221111122122212111111111111111111111111", "positions_angstrom": [[2.528, 2.356, 7.996], [2.672, 7.992, 12.045], [7.793, 7.799, 9.836], [9.384, 2.866, 5.723], [7.674, 3.537, 13.507], [9.972, 3.918, 12.238], [6.584, 10.39, 15.412], [5.701, 1.542, 8.381], [3.966, 2.093, 10.382], [1.484, 7.214, 12.81], [9.777, 0.232, 5.993], [0.911, 6.079, 11.753], [1.121, 2.605, 8.77], [6.708, 9.272, 14.158], [4.651, 5.591, 5.453], [5.046, 5.304, 8.607], [5.757, 1.38, 6.768], [8.934, 9.002, 9.841], [10.267, 6.33, 7.808], [6.539, -0.067, 12.839], [6.161, 8.542, 8.111], [0.676, 4.146, 8.613], [1.891, 4.192, 15.303], [8.3, 8.687, 6.441], [2.06, 7.514, 8.594], [2.782, 2.344, 6.377], [2.733, 10.329, 10.882], [6.246, 7.569, 5.668], [6.214, 5.723, 7.576], [10.337, 8.526, 10.476], [8.138, 10.168, 10.636], [9.916, 5.424, 11.61], [2.756, 3.814, 5.689], [6.211, 10.37, 6.294], [6.476, 1.757, 10.857], [10.495, 1.789, 7.928], [9.468, 9.701, 8.447], [2.093, 6.323, 6.284], [4.251, 1.66, 6.155], [5.426, 8.881, 10.685], [1.272, 1.987, 10.227], [5.199, 6.566, 9.64], [6.706, 8.83, 6.614], [8.045, 3.649, 6.309], [2.616, 1.434, 10.943], [9.683, 2.467, 14.498], [3.29, 5.213, 6.272], [3.904, 2.778, 14.5], [8.708, 1.487, 12.234], [4.051, 4.073, 16.826], [2.91, 1.545, 13.877], [5.505, 3.954, 9.444], [2.363, 1.984, 12.449], [8.935, 6.39, 12.497], [1.117, 7.121, 7.323], [7.421, 0.678, 11.635], [1.428, 1.684, 5.728], [7.371, 4.934, 5.481], [9.78, 4.975, 8.575], [9.048, 2.837, 13.004], [6.162, 5.963, 5.97], [6.855, 2.518, 6.333], [9.676, 9.382, 6.876], [8.59, 4.231, 7.749], [10.389, 1.69, 6.297], [6.15, 7.928, 9.604], [3.717, 4.89, 7.802], [0.492, 8.458, 6.631], [3.543, 4.202, 15.267], [9.363, 5.282, 10.106], [5.43, 2.359, 9.751], [9.313, 7.601, 13.51], [3.044, 9.167, 23.278], [9.931, 4.178, 18.157], [7.037, 5.28, 15.758], [5.162, 6.375, 17.457], [1.295, 2.767, 22.848], [1.296, 8.016, 22.845], [7.994, 3.581, 15.431], [6.547, 6.726, 23.214], [10.066, 2.791, 19.588], [3.044, 5.352, 21.747], [4.795, 8.015, 22.846], [5.376, 8.382, 13.747], [6.527, 0.613, 19.369], [3.376, 8.408, 15.938], [6.521, 5.686, 19.582], [10.048, 0.102, 21.747], [1.157, 10.324, 17.704], [0.859, 7.497, 17.165], [10.043, 3.917, 23.271], [4.794, 9.482, 21.458], [1.202, 1.458, 19.067], [4.621, 1.515, 19.087], [4.944, 7.34, 19.171], [3.077, 9.521, 17.462], [8.374, 1.595, 19.129], [8.521, 0.285, 17.614], [10.046, 6.728, 23.214], [3.046, 1.477, 23.22], [1.296, 4.231, 21.456], [6.931, 9.493, 17.442], [0.792, 6.032, 15.829], [8.297, 9.486, 21.454], [1.297, 1.504, 21.266], [8.298, 6.757, 21.26], [8.295, 2.765, 22.84], [10.046, 9.169, 23.272], [8.458, 7.092, 19.257], [6.542, 3.915, 23.267], [4.792, 1.503, 21.26], [6.546, 1.476, 23.211], [6.271, 4.638, 17.766], [1.336, 6.875, 19.066], [4.795, 6.754, 21.262], [6.726, 8.079, 15.784], [4.793, 2.766, 22.841], [8.294, 4.234, 21.453], [8.301, 1.506, 21.258], [10.044, 5.351, 21.746], [1.298, 6.753, 21.262], [6.545, 0.099, 21.745], [8.104, 3.238, 17.887], [3.045, 3.918, 23.273], [8.178, 8.699, 13.695], [6.544, 5.351, 21.745], [3.045, 0.1, 21.751], [-0.286, 8.155, 19.428], [10.077, 5.597, 19.641], [5.008, 9.111, 18.032], [1.37, 5.134, 17.788], [4.212, 0.852, 17.151], [1.298, 9.48, 21.454], [8.296, 8.018, 22.842], [6.848, 8.274, 19.233], [3.045, 6.726, 23.217], [10.045, 1.476, 23.217], [4.793, 4.232, 21.451], [8.356, 5.78, 17.756], [6.546, 9.167, 23.271], [3.175, 5.646, 19.584], [6.372, 2.717, 16.099], [5.459, 3.261, 18.876], [9.978, 0.29, 19.626], [1.769, 1.311, 14.96], [8.649, 8.304, 17.396], [2.995, 0.29, 19.586], [5.181, 1.329, 15.454], [0.235, 8.243, 13.132], [3.015, 4.324, 18.314], [0.551, 2.512, 17.368], [4.799, 7.192, 15.401], [4.381, 9.359, 12.233], [10.049, 9.486, 18.08], [1.755, 8.568, 10.205], [0.726, 2.672, 15.55], [1.783, 6.594, 14.248], [8.061, 6.821, 16.169], [9.518, 6.892, 15.007], [4.01, 0.373, 13.818], [2.822, 2.722, 19.094], [2.949, 8.086, 18.95], [9.875, 4.499, 16.064], [4.213, 5.476, 14.636]]}, "run_times": ["melt and quench of 2 cells with the learned potential PET-MAD, 64 runs (164 atoms): 2,582 to 6,351 s each on 4 vCPUs (AMD EPYC, Intel Xeon).", "r²SCAN relaxation, 127 runs (164 atoms): 113 to 1,102 s each on 16 vCPUs (AMD EPYC, Intel Xeon).", "HSE06 single point, 4 runs (164 atoms): 692 to 893 s each on 16 vCPUs (AMD EPYC, Intel Xeon)."]}